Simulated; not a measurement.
{"material": "amorphous SiO₂/largely crystalline HfO₂ with an oxide layer of 75% B and 25% Nb", "family": "dipole layers between amorphous silica and largely crystalline hafnia", "design": {"dopant": "Nb", "codopant": "B", "share": 75}, "added_cations_1e14_per_cm2": {"B": 5.44, "Nb": 1.81}, "method": "Learned potentials made this structure. NEP89 quenched the two films, and PET-MAD relaxed them, and then, with every mass set to 25 u, melted the middle of the stack at 5000 K, held it at 3200 K for 4.5 ps, cooled it to 1400 K in 9 ps and then to 100 K, and relaxed it. r²SCAN at 500 eV (PAW, Γ point, dipole correction) then relaxed it for up to 12 steps, towards 0.12 eV/Å. Atoms tagged 0 stayed where the potentials put them, and those tagged 2 moved as one body. The undoped stacks' and crystalline oxides' values were calculated beforehand in the DFT code, with the same PAW files. A threshold shift is the vacuum step of a blank, which is the same stack with a layer of HfO₂, less this stack's.", "check_against_measurements": "This method missed its check: for six elements, differences between mean shifts were 0.32 V off, where 0.25 was allowed and predicting no change gives 0.44. That supports a large change's direction, and not its size. The other quantities are unchecked. No measured shift was compared for B. No measured shift was compared for Nb.", "limits": "There is no silicon channel, gate metal or fixed charge, and the layer was put at the interface by hand. The potentials have no explicit long-range electrostatics. PET-MAD's energies favour large dipoles more than r²SCAN's do, so it probably exaggerates differences between layers. The slab's free faces can set its gap. The melt's height is fixed by an assumed volume for each oxide, which the added thickness mostly repeats.", "note": "This is one small glass. Its step scatters from glass to glass by 0.6 to 1.2 V, depending on the layer, so only the mean of many is a prediction. A state's shares are as the DFT code divides it among the atoms, and another division would give other shares.", "zero_of_the_shifts": "The blank only adds HfO₂ to HfO₂, which should shift nothing, yet its vacuum step lies 0.26 ± 0.05 V from that of the stack with no layer, for an unknown cause. So the zero of these shifts is unsure by about that much, and those from the blank were mostly more negative than the measured ones. This layer's mean shift is negative from the blank and positive from the stack with no layer, so the calculation doesn't show which way it moves a threshold.", "threshold_shift_of_all_cells_V": {"mean": -0.099, "standard_error": 0.079, "cells": 126, "mean_from_the_stack_with_no_layer": 0.168}, "r2SCAN": {"vacuum_step_hafnia_less_silica_eV": -1.533, "slab_gap_eV": 3.326, "highest_filled_state_shares": {"Si": 0.02, "O": 0.96, "Hf": 0.02, "B": 0.01, "Nb": 0.0}, "lowest_empty_state_shares": {"Si": 0.0, "O": 0.32, "Hf": 0.05, "B": 0.02, "Nb": 0.61}, "threshold_shift_V": 0.14, "largest_force_left_eV_per_angstrom": 0.1, "dopants": {"B": {"effective_coordination_number": 2.96, "oxygen_bond_angstrom": 1.365, "share_of_its_oxygens_on_Si": 0.29, "share_of_its_oxygens_on_Hf": 0.53}, "Nb": {"effective_coordination_number": 4.4, "oxygen_bond_angstrom": 1.911, "share_of_its_oxygens_on_Si": 0.1, "share_of_its_oxygens_on_Hf": 0.7}}, "Si_O_Si_bridges": 42, "oxygens_on_one_Si": 12, "O_O_bonds": 0}, "structure_from_the_learned_potentials": {"cell_angstrom": [10.5, 10.5, 29.0], "elements": "Si O O O O O O O O O Si Si O Si O O O O O Si O O Si Si Si O O Si O O O O O Si Si Si Si O O O Si O Si O O Si O Si O O O O O O O Si Si O O Si O Si Si O O Si O O O O O Si Hf Hf O Hf Hf O O O Hf O Hf O O O O O O O O O O O Hf Hf O O O O O O O O O O O Hf O O O Hf O Hf Hf O Hf O O Hf O Hf Hf O O Hf O O Hf O O Hf Hf O Hf O O O Hf O Hf O O Hf O O B B O O B O O B O O O Nb B O Nb O O B O O", "tags": "0100100000001111101000011001101000111101010101101010101100100110000111101112121222122222222111221122211212211212121112121222111221112121111212211111111111111111111111", "positions_angstrom": [[1.001, 0.464, 6.32], [0.673, 9.117, 10.103], [0.733, 9.462, 5.693], [10.414, 1.648, 5.978], [2.155, 10.326, 12.01], [9.079, 9.995, 8.657], [3.467, 5.588, 7.532], [7.79, 6.24, 5.332], [2.524, 7.428, 5.706], [0.857, 7.606, 7.644], [3.625, 1.691, 6.783], [9.263, 5.832, 5.914], [8.701, 1.501, 12.861], [3.762, 10.429, 11.965], [6.204, 2.196, 12.661], [7.939, 4.07, 12.629], [8.857, 6.707, 11.644], [1.061, 4.887, 7.881], [10.135, 9.856, 12.543], [0.24, 6.236, 8.274], [2.949, 3.075, 7.27], [9.174, 3.035, 8.011], [0.988, 7.881, 6.042], [9.478, 5.467, 10.761], [4.338, 3.734, 10.412], [4.939, 6.402, 5.383], [7.831, 2.153, 5.954], [9.608, 0.413, 13.687], [0.047, 6.289, 9.843], [4.55, 7.909, 7.464], [4.951, 2.401, 9.742], [6.599, 3.22, 8.011], [0.977, 0.293, 7.925], [2.572, 4.368, 8.144], [7.709, 2.56, 12.089], [0.072, 10.335, 9.157], [0.78, 4.369, 12.993], [7.563, 8.875, 10.506], [10.41, 6.859, 5.322], [4.989, 4.106, 17.59], [3.802, 6.824, 6.499], [7.752, 2.472, 10.417], [9.294, 2.764, 6.388], [8.354, 4.796, 9.75], [5.089, 1.95, 6.116], [7.573, 7.715, 11.675], [2.939, 4.12, 9.687], [7.906, 3.385, 8.988], [0.411, 0.994, 14.446], [3.947, 0.714, 8.017], [4.512, 9.15, 12.516], [9.305, 6.053, 7.538], [0.18, 0.906, 10.409], [6.349, 5.993, 7.494], [6.37, 6.585, 11.693], [4.728, 2.648, 13.131], [7.565, 9.588, 8.987], [6.233, 4.165, 5.557], [1.793, 5.611, 12.78], [6.339, 5.727, 5.887], [6.504, 0.295, 8.762], [5.007, 0.867, 9.239], [0.685, 10.153, 11.38], [2.498, 0.951, 5.872], [7.126, 8.416, 7.968], [6.422, 2.822, 6.424], [9.533, 4.225, 5.662], [10.37, 4.396, 11.603], [5.445, 7.19, 9.705], [4.063, 3.547, 11.974], [4.404, 0.086, 10.512], [5.906, 7.376, 8.199], [8.996, 3.082, 19.526], [9.035, 8.063, 19.575], [1.651, 3.056, 13.336], [8.776, 7.088, 23.25], [1.8, 5.359, 19.411], [1.773, 8.343, 21.665], [8.545, 3.297, 17.651], [1.776, 0.368, 21.86], [3.525, 9.755, 22.149], [5.275, 8.343, 21.667], [3.295, 0.437, 17.501], [0.028, 5.939, 23.673], [3.525, 3.132, 23.62], [8.776, 5.616, 21.863], [0.025, 8.378, 23.622], [5.274, 3.092, 21.664], [7.021, 3.131, 23.619], [7.025, 8.381, 23.625], [3.527, 0.692, 23.674], [8.718, 6.863, 15.008], [3.497, 4.339, 20.052], [2.665, 2.179, 16.416], [3.526, 4.504, 22.149], [0.025, 9.753, 22.151], [3.245, 6.192, 15.927], [7.014, 4.468, 19.86], [0.026, 3.13, 23.618], [7.024, 0.691, 23.678], [1.776, 3.093, 21.664], [8.189, 6.391, 19.043], [10.49, 4.373, 19.983], [3.526, 5.941, 23.676], [3.109, 6.995, 19.561], [8.774, 8.343, 21.667], [5.277, 0.367, 21.859], [2.537, 8.066, 15.79], [7.037, 9.18, 19.9], [5.274, 5.618, 21.86], [2.925, 10.24, 15.56], [7.025, 9.754, 22.153], [0.05, 9.715, 19.99], [1.777, 7.088, 23.247], [4.987, 8.313, 19.405], [1.52, 0.157, 18.503], [8.337, 4.794, 14.42], [8.774, 0.367, 21.864], [7.583, 1.264, 16.857], [5.276, 1.839, 23.247], [4.204, 1.687, 18.76], [8.775, 1.839, 23.249], [5.275, 7.089, 23.249], [7.024, 5.942, 23.673], [8.789, 9.322, 17.98], [3.506, 4.282, 16.353], [6.455, 5.699, 14.753], [0.026, 0.691, 23.674], [1.776, 1.84, 23.247], [2.036, 4.611, 17.699], [10.278, 4.622, 14.231], [9.252, 8.508, 16.022], [7.024, 4.504, 22.149], [4.24, 3.16, 14.576], [0.026, 4.504, 22.148], [5.851, 6.514, 19.197], [3.22, 8.762, 17.74], [5.427, 9.966, 18.021], [5.052, 3.286, 19.374], [1.778, 5.618, 21.857], [2.275, 1.557, 14.553], [3.521, 8.382, 23.619], [8.774, 3.093, 21.665], [1.896, 8.587, 19.37], [3.908, 1.165, 13.068], [7.876, 3.157, 15.411], [6.989, 5.805, 19.324], [5.712, 6.19, 10.588], [1.901, 7.732, 13.93], [7.189, 1.591, 19.441], [2.413, 6.738, 13.145], [3.698, 6.937, 12.657], [0.672, 8.243, 16.512], [0.385, 0.394, 19.242], [5.426, 4.905, 10.273], [7.083, 8.352, 16.302], [8.915, 9.993, 14.825], [7.17, 0.112, 18.314], [4.293, 8.025, 13.229], [0.394, 7.155, 19.387], [6.646, 7.51, 14.743], [4.741, 8.037, 14.54], [10.141, 1.489, 19.301], [8.003, 2.591, 16.614], [7.334, 8.357, 13.146], [3.548, 9.586, 20.106]]}, "structure_after_r2SCAN": {"cell_angstrom": [10.5, 10.5, 29.0], "elements": "Si O O O O O O O O O Si Si O Si O O O O O Si O O Si Si Si O O Si O O O O O Si Si Si Si O O O Si O Si O O Si O Si O O O O O O O Si Si O O Si O Si Si O O Si O O O O O Si Hf Hf O Hf Hf O O O Hf O Hf O O O O O O O O O O O Hf Hf O O O O O O O O O O O Hf O O O Hf O Hf Hf O Hf O O Hf O Hf Hf O O Hf O O Hf O O Hf Hf O Hf O O O Hf O Hf O O Hf O O B B O O B O O B O O O Nb B O Nb O O B O O", "tags": "0100100000001111101000011001101000111101010101101010101100100110000111101112121222122222222111221122211212211212121112121222111221112121111212211111111111111111111111", "positions_angstrom": [[1.001, 0.464, 6.32], [0.674, 9.04, 10.043], [0.733, 9.462, 5.693], [10.414, 1.648, 5.978], [2.147, 10.201, 12.002], [9.079, 9.995, 8.657], [3.467, 5.588, 7.532], [7.79, 6.24, 5.332], [2.524, 7.428, 5.706], [0.857, 7.606, 7.644], [3.625, 1.691, 6.783], [9.263, 5.832, 5.914], [8.64, 1.357, 12.717], [3.753, 10.347, 11.89], [6.173, 2.117, 12.577], [7.92, 3.982, 12.543], [8.841, 6.677, 11.62], [1.061, 4.887, 7.881], [10.1, 9.701, 12.476], [0.24, 6.236, 8.274], [2.949, 3.075, 7.27], [9.174, 3.035, 8.011], [0.988, 7.881, 6.042], [9.457, 5.439, 10.733], [4.332, 3.724, 10.399], [4.939, 6.402, 5.383], [7.831, 2.153, 5.954], [9.536, 0.294, 13.568], [0.044, 6.264, 9.844], [4.55, 7.909, 7.464], [4.947, 2.378, 9.758], [6.599, 3.22, 8.011], [0.977, 0.293, 7.925], [2.572, 4.368, 8.144], [7.675, 2.474, 12.012], [0.081, 10.3, 9.145], [0.728, 4.31, 12.916], [7.559, 8.864, 10.5], [10.41, 6.859, 5.322], [4.77, 4.014, 17.386], [3.802, 6.824, 6.499], [7.753, 2.422, 10.355], [9.294, 2.764, 6.388], [8.313, 4.799, 9.737], [5.089, 1.95, 6.116], [7.564, 7.691, 11.652], [2.931, 4.11, 9.686], [7.906, 3.385, 8.988], [0.322, 0.923, 14.298], [3.947, 0.714, 8.017], [4.527, 9.097, 12.465], [9.305, 6.053, 7.538], [0.213, 0.825, 10.43], [6.349, 5.993, 7.494], [6.351, 6.561, 11.689], [4.709, 2.576, 13.064], [7.565, 9.588, 8.987], [6.233, 4.165, 5.557], [1.74, 5.533, 12.631], [6.339, 5.727, 5.887], [6.504, 0.295, 8.762], [5.008, 0.857, 9.224], [0.683, 10.025, 11.351], [2.498, 0.951, 5.872], [7.126, 8.416, 7.968], [6.422, 2.822, 6.424], [9.533, 4.225, 5.662], [10.311, 4.315, 11.539], [5.443, 7.182, 9.701], [4.06, 3.542, 11.961], [4.387, 0.016, 10.445], [5.906, 7.376, 8.199], [8.741, 2.929, 19.272], [8.751, 7.918, 19.348], [1.611, 3.01, 13.282], [8.495, 6.959, 22.985], [1.521, 5.198, 19.144], [1.491, 8.214, 21.4], [8.264, 3.163, 17.414], [1.494, 0.239, 21.595], [3.244, 9.626, 21.884], [4.993, 8.214, 21.402], [3.106, 0.312, 17.336], [-0.253, 5.81, 23.408], [3.244, 3.003, 23.355], [8.494, 5.487, 21.599], [-0.256, 8.249, 23.357], [4.992, 2.963, 21.399], [6.74, 3.002, 23.355], [6.743, 8.252, 23.36], [3.245, 0.563, 23.409], [8.627, 6.771, 14.908], [3.216, 4.212, 19.795], [2.518, 2.038, 16.241], [3.244, 4.374, 21.884], [-0.256, 9.624, 21.887], [3.077, 6.078, 15.729], [6.749, 4.355, 19.604], [-0.256, 3.001, 23.353], [6.743, 0.562, 23.414], [1.494, 2.964, 21.399], [7.917, 6.265, 18.75], [10.217, 4.235, 19.722], [3.244, 5.812, 23.411], [2.815, 6.853, 19.29], [8.493, 8.214, 21.402], [4.996, 0.238, 21.595], [2.405, 7.949, 15.6], [6.787, 9.056, 19.637], [4.993, 5.488, 21.596], [2.825, 10.101, 15.376], [6.743, 9.624, 21.889], [-0.202, 9.59, 19.737], [1.495, 6.959, 22.982], [4.667, 8.173, 19.102], [1.26, 0.002, 18.214], [8.286, 4.684, 14.333], [8.493, 0.238, 21.6], [7.365, 1.104, 16.61], [4.994, 1.709, 22.982], [3.988, 1.579, 18.567], [8.494, 1.71, 22.984], [4.993, 6.959, 22.985], [6.742, 5.813, 23.409], [8.613, 9.238, 17.793], [3.307, 4.161, 16.145], [6.406, 5.544, 14.678], [-0.256, 0.562, 23.409], [1.495, 1.711, 22.982], [1.772, 4.469, 17.432], [10.242, 4.594, 14.161], [9.148, 8.409, 15.899], [6.742, 4.375, 21.884], [4.217, 3.043, 14.514], [-0.255, 4.375, 21.883], [5.581, 6.395, 18.921], [3.086, 8.602, 17.534], [5.186, 9.869, 17.768], [4.807, 3.194, 19.16], [1.496, 5.489, 21.592], [2.194, 1.412, 14.387], [3.24, 8.253, 23.354], [8.493, 2.964, 21.4], [1.6, 8.428, 19.08], [3.875, 1.113, 12.944], [7.824, 2.943, 15.138], [6.717, 5.682, 19.044], [5.695, 6.172, 10.574], [1.807, 7.675, 13.729], [6.958, 1.446, 19.192], [2.331, 6.685, 12.946], [3.6, 6.917, 12.433], [0.567, 8.13, 16.425], [0.129, 0.245, 18.958], [5.416, 4.891, 10.247], [6.95, 8.253, 16.176], [8.85, 9.909, 14.732], [6.938, -0.029, 18.074], [4.228, 7.938, 13.088], [0.095, 7.014, 19.15], [6.554, 7.37, 14.636], [4.647, 7.843, 14.4], [9.894, 1.349, 19.018], [7.817, 2.412, 16.364], [7.299, 8.316, 13.123], [3.252, 9.464, 19.834]]}, "run_times": ["melt and quench of 2 cells with the learned potential PET-MAD, 64 runs (166 atoms): 2,622 to 7,358 s each on 4 vCPUs (AMD EPYC, Intel Xeon).", "r²SCAN relaxation, 128 runs (166 atoms): 108 to 1,376 s each on 16 vCPUs (AMD EPYC, Intel Xeon).", "HSE06 single point, 4 runs (166 atoms): 600 to 848 s each on 16 vCPUs (AMD EPYC, Intel Xeon)."]}